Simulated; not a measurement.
{"formula": "Cs8Au3HBr4", "space_group": "R-3m", "property": "relaxed structure and formation energy", "method": {"name": "r²SCAN+rVV10", "program": "our DFT code"}, "notes": ["A learned potential took the relaxation's first steps, and DFT finished it. No distortion of lower symmetry was looked for, except any that an order of spins or orbitals brings, so the crystal may be unstable against one.", "The values with spin–orbit coupling rest on a further run, with no atom moved. All the others leave it out. In our tests on six compounds, our DFT code and VASP differed by 0.01 eV per atom on average in the coupling's effect on the formation energy.", "The hull is built from a list of measured and predicted phases of these elements, in the same method. Most of those were relaxed by a learned potential and then loosely by DFT, which in a few left the potential's cell as it was.", "In our tests the cohesive energies of 22 transition metals missed by 0.4 eV per atom on average, and a compound carries its elements' errors in proportion.", "A label such as Cs1 counts that element's sites, in the structure's order.", "The formation energy is relative to bcc Cs, fcc Au, H₂ molecules and solid Br₂.", "Our list of phases has no other structure of this formula, so none was compared.", "In our tests on compounds of Rh, Ir, Pd, Pt or Au with oxygen or a halogen, the gap in r²SCAN+rVV10 was typically 30 to 50% narrower than HSE06's, which may itself be too wide."], "caution": "Some of these results are doubtful; see the notes after them.", "values": {"formation_energy_eV_per_atom": -1.111, "energy_above_hull_meV_per_atom": 76, "cohesive_energy_eV_per_atom": 2.73, "band_gap_eV": 2.46, "density_g_per_cm3": 4.55, "volume_Å3_per_atom": 45.07, "magnetic_order": "none", "formation_energy_with_spin_orbit_eV_per_atom": -1.086, "band_gap_with_spin_orbit_eV": 2.4, "dimensions_of_bonding": 3, "is_polar": false, "nearest_neighbours_Å": {"Cs–H": 3.43, "Cs–Au": 3.55, "Cs–Br": 3.56}, "neighbours": {"Cs1": "3 Au at 3.55 Å and 3 Br at 3.56 Å", "Cs2": "1 H at 3.43 Å, 2 Au at 3.55 Å and 3 Br (2 at 3.57 and 1 at 3.69 Å) [CsHBr₃, with angles of 88, 89, 92 and 180°]", "Au": "6 Cs at 3.55 Å [octahedron, angles 86 to 94°]", "H": "6 Cs at 3.43 Å [HCs₆ octahedron]", "Br1": "6 Cs at 3.69 Å [BrCs₆ octahedron]", "Br2": "6 Cs (2 at 3.56 and 4 at 3.57 Å) [BrCs₆ octahedron, angles 86 to 94°]"}, "lowest_mixture_of_other_formulas": [{"formula": "CsBr", "space_group": "Pm-3m", "share_of_atoms": 0.5, "formation_energy_eV_per_atom": -2.06, "structure_is_from": "the Materials Project"}, {"formula": "CsAu", "space_group": "Cmcm", "share_of_atoms": 0.375, "formation_energy_eV_per_atom": -0.321, "structure_is_from": "Alexandria"}, {"formula": "CsH", "space_group": "Pm-3m", "share_of_atoms": 0.125, "formation_energy_eV_per_atom": -0.3, "structure_is_from": "the Materials Project"}], "energy_above_that_mixture_meV_per_atom": 76}, "structure": {"cell": {"a": 10.042, "c": 24.769}, "sites": [["Cs", "6c", 0, 0, 0.2496], ["Cs", "18h", 0.1609, 0.8391, 0.58], ["Au", "9d", 0.5, 0, 0.5], ["H", "3b", 0, 0, 0.5], ["Br", "3a", 0, 0, 0], ["Br", "9e", 0.5, 0, 0]], "relaxed_in": "r²SCAN+rVV10", "before_relaxation": {"source": "a calculated one from the Alexandria database", "space_group": "R-3m", "cell": {"a": 10.328, "c": 25.371}, "sites": [["Cs", "6c", 0, 0, 0.2507], ["Cs", "18h", 0.1611, 0.8389, 0.5811], ["Au", "9d", 0.5, 0, 0.5], ["H", "3b", 0, 0, 0.5], ["Br", "3a", 0, 0, 0], ["Br", "9e", 0.5, 0, 0]]}}, "notes_on_the_results": {"notes": ["The CsAu in the mixture lies 4 meV per atom below a measured form, which is in space group Pm-3m (COD 1517937).", "The CsH in the mixture lies 7 meV per atom below a measured form, which is in space group Fm-3m (COD 9008622).", "No moments survive from a start with parallel spins.", "Whether the band gap is direct is left open, since the calculated cell is nearly 4 copies of a smaller one, whose bands it folds together."], "on_the_method": {"known_error": "On compounds with a large volume per atom in our tests, it missed measured formation enthalpies by 0.06 eV per atom and volumes by 1.7% on average. Its competing phases and elements may have used any of our builds. Put on one zero, their energies agreed within 0.13 meV per atom in nine of ten, but about one magnetic run in fifty ended in another state."}}, "run_times": {"relaxation_and_ground_state": ["The learned potential PET-MAD, first guess at the structure, which DFT may not use (16 atoms): 10 s on 4 vCPUs (Intel Xeon).", "Our DFT code, r²SCAN+rVV10 single point, 2 runs (16 atoms): 10 s (2×2×2 k-mesh) and 28 s (16 k-points, spin-polarised) on 4 vCPUs (Intel Xeon).", "Our DFT code, r²SCAN+rVV10 relaxation, 2 runs (16 atoms): 7 s (16 k-points, 6 steps) and 13 s (4×4×4 k-mesh, 2 steps) on 16 vCPUs.", "Our DFT code, r²SCAN+rVV10 single point with band energies (16 atoms, 16 k-points, bands at 13 k-points): 9 s on 16 vCPUs (Intel Xeon).", "Our DFT code, r²SCAN+rVV10 single point with band energies (16 atoms, 16 k-points, bands at 8 k-points): 27 s on 4 vCPUs (Intel Xeon).", "Our DFT code, r²SCAN+rVV10+SOC single point with band energies (16 atoms, 2×2×2 k-mesh, bands at 7 k-points): 8 s on 16 vCPUs (AMD EPYC).", "Together these used 15 vCPU-minutes."]}}